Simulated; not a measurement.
{"formula": "FePt", "space_group": "Pmma", "property": "optical response and colour of a metal", "method": {"name": "r²SCAN", "program": "dft", "known_error": "In our tests on 21 metals, its reflectance near 633 nm missed the measured one by 4 percentage points in the median, but by 19 to 28 in copper, TiN and AuAl₂, and in an earlier test by 38 in VN."}, "notes": ["The spectrum is that of independent particles, without local fields or spin–orbit coupling. The free electrons' damping isn't calculated, but taken as 0.1 eV. The transitions between bands are smeared by 0.1 eV, and their lifetimes, which would smooth peaks and dips, are left out.", "A reflectance is a flat surface's at normal incidence, and the colour is that of its mirror reflection in daylight. They and ε are means over polarisations. The film is free-standing and has that mean ε, and the sunlight is AM1.5G. The sphere is far smaller than the wavelength, and a value for a range is a mean over photon energy.", "These are the figures of the magnetic order that is given, and can change much with that order. The plasma energy and colour can be far off if the moments are false.", "The lowest plasmon is taken as the first energy at which ε₁ rises through zero with an ε₂ under 2, or under 5 if that zero is sharp.", "The remaining notes are on the crystal's structure and ground state.", "r²SCAN puts the magnetic metals Cr, Fe and Co too low in energy beside many of their compounds, so one that has been made can seem unstable, most of all where that element is among its competing phases.", "r²SCAN can give a metal moments that are too large, or that the real one lacks, and can choose the wrong order."], "caution": "The crystal's structure or ground state is in some doubt; see the notes after the results.", "values": {"unscreened_plasma_energy_of_free_electrons_eV": 6.24, "least_unscreened_plasma_energy_over_polarisations_eV": 6.0, "polarisation_of_plasmon_and_onset": "none, as they are those of the mean ε", "lowest_plasmon_eV": null, "interband_onset_eV": null, "reflectance_percent": {"450 nm": 58, "550 nm": 61, "633 nm": 58, "650 nm": 58}, "permittivity_at_633_nm": {"ε1": 2.6, "ε2": 28}, "interband_ε2": {"0.5 eV": 26, "0.75 eV": 21, "1 eV": 20, "1.25 eV": 20, "1.5 eV": 24, "2 eV": 28, "3 eV": 16, "5 eV": 7.3}, "colour_CIELAB": {"L*": 82, "a*": -2, "b*": 2, "C*": 3}, "sunlight_absorbed_by_an_opaque_piece_percent": 38, "daylight_through_a_10_nm_film_percent": 16, "width_of_hyperbolic_range_eV": 0.0, "absorption_of_a_small_sphere_in_water_um2_per_um3": {"400 to 700 nm": 12, "700 to 1350 nm": 5.4}, "mean_interband_ε2_from_800_to_2500_nm": 22}, "structure": {"cell": {"a": 4.456, "b": 2.716, "c": 4.627}, "sites": [["Fe", "2e", 0.25, 0, 0.1864], ["Pt", "2f", 0.25, 0.5, 0.6902]], "relaxed_in": "r²SCAN", "starting_structure": "a calculated one from the Alexandria database"}, "ground_state": {"method": "r²SCAN", "program": "dft", "energy_above_hull_meV_per_atom": 40, "magnetic_order": "ferromagnetic"}, "notes_on_the_results": {"notes": ["The free electrons' plasma energy is 6.24 eV (6.3 along a, 6.4 along b and 6.0 along c). The mean ε₁ first rises through zero at 1.31 eV, but with an ε₂ of 22 that is too damped to count as a plasmon. The mean ε has no plasmon up to 24 eV.", "Up to 8 eV, the mean ε₂ of the transitions between bands has a local peak of 28 at 2.1 eV. It is already over 1 at 0.3 eV, the lowest energy that is looked at, so no onset is given.", "At 633 nm, by axis, ε is −3.1 + 26i along a, 9.0 + 35i along b and 2.0 + 24i along c. Depending on the polarisation, it reflects 60% along a, 59% along b and 55% along c, a contrast of 5 points.", "The absorption of a small sphere of it in water has no strong, clear peak between 0.5 and 5 eV, but rises to 73 μm² per μm³ by 5 eV. The sphere's plasmon needs ε₁ near −3.5 and a small ε₂.", "From 1.20 eV to 1.72 eV, ε₁ is negative for one polarisation and positive for another, and that is the widest of several such stretches. But to count as hyperbolic it has to be larger in size than ε₂ in both, and no such range is 0.05 eV wide. Within that stretch it comes nearest at 1.28 eV, where ε is −2.2 + 24i along a, 4.5 + 17i along b and −6.4 + 24i along c.", "The remaining notes are on the crystal's structure and ground state.", "The crystal lies 40 meV per atom above another structure of this formula, a measured one (COD 1540807) in space group P4/mmm."]}, "run_times": {"this_property": ["r²SCAN single point with independent-particle optics (4 atoms, 3,740 k-points, 39 empty bands, spin-polarised): 6.8 min on 16 vCPUs (AMD EPYC)."]}}